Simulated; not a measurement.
{"formula": "Na2AgNpSe4", "space_group": "P2/m", "property": "orbital make-up of the electronic states", "method": {"name": "r²SCAN, with Löwdin's projections of the states", "program": "our DFT code", "known_error": "In our tests on 61 crystals, our DFT code and VASP agreed within 0.05 eV on a centre and 1 point on a share nine times in ten, but another choice of orbitals often changes a share by 10 to 60% of itself, and typically moves a centre by 0.1 eV, or by 0.3 for an early metal's d and 0.7 for a metal's p."}, "notes": ["Our DFT code projects the states on free atoms' orbitals, made orthogonal by Löwdin's method, and our own script averages over energy, so counts and shares are approximate.", "A shell's centre is the mean energy of the middle 80% of its filled states, over all its element's atoms, and its marks are the means around their 10% and 90% points. Its count includes its share of the bonds, so a formally empty shell has one too.", "Energies are from the Fermi level, and states are counted down to −12 eV, or −17 for Np 6d and Se 4p. A shell may have gaps between its marks, so its centre is a mean and needn't be a level. Weight in a distant band can pull a mark far out, and the centre too.", "In reality the 5f states of Np are much changed by spin–orbit coupling and by correlation, which are left out, so their figures are only a rough guide.", "Densities of states are of both spins, and are converged to about 5%, except beside narrow peaks and in dips. Those at the Fermi level are averaged over about 0.1 eV, so beside a steep edge they take in its tail.", "The rest of the states lies in shells that aren't named, such as most elements' outer s, or in no orbital, as between the atoms. Most metals' empty p shells aren't projected on, so their neighbours' counts and shares take in part of that weight.", "The d shell of Np is wide enough to take in part of the neighbours' states, so its weight in the filled states and at the Fermi level can be too high.", "These states are calculated without spin–orbit coupling, which would split Se 4p.", "The remaining notes are on the crystal's structure and ground state.", "A partly filled 5f shell has several states in r²SCAN, and a calculation can end in one that is up to 0.1 eV per atom above the lowest, with another gap and another ranking of the magnetic orders.", "The ground state's moments on neptunium are the spins alone, without the orbital moments that spin–orbit coupling brings. The real moments on neptunium, and their order, may be quite different, or they may vanish.", "r²SCAN puts the filled 5f levels of neptunium too high and the empty ones too low, which can close a gap, and then makes its magnetic order unreliable.", "r²SCAN can give a metal moments that are too large, or that the real one lacks, and can choose the wrong order."], "caution": "The crystal's structure or ground state is in some doubt; see the notes after the results.", "values": {"filled_shells": {"Ag 4d": {"electrons_per_atom": 9.7, "centre_eV": -3.74, "lower_mark_eV": -4.4, "upper_mark_eV": -2.1}, "Np 6d": {"electrons_per_atom": 2.3, "centre_eV": null, "lower_mark_eV": null, "upper_mark_eV": -1.6}, "Np 5f": {"electrons_per_atom": 4.0, "centre_eV": -1.1, "lower_mark_eV": -2.0, "upper_mark_eV": -0.5}, "Se 4p": {"electrons_per_atom": 4.7, "centre_eV": -2.22, "lower_mark_eV": -4.0, "upper_mark_eV": -0.7}}, "states_at_the_fermi_level_per_eV_per_atom": 0.35, "mean_states_per_eV_per_atom_in_ranges_from_the_fermi_level": {"−1.5 to 0 eV": 0.8, "−0.3 to 0 eV": 0.57, "0 to 0.3 eV": 0.33, "0 to 1.5 eV": 0.41}, "shares_at_the_fermi_level_percent": {"Se 4p": 68, "Ag 4d": 14, "Np 5f": 13, "Np 6d": 2, "the rest": 3}, "states_at_the_fermi_level_per_eV_per_atom_of_its_element": {"Ag 4d": 0.39, "Np 6d": 0.066, "Np 5f": 0.36, "Se 4p": 0.48}}, "structure": {"cell": {"a": 6.739, "b": 4.164, "c": 7.389, "beta": 108.09}, "sites": [["Na", "1a", 0, 0, 0], ["Na", "1e", 0.5, 0.5, 0], ["Ag", "1f", 0, 0.5, 0.5], ["Np", "1g", 0.5, 0, 0.5], ["Se", "2m", 0.2483, 0, 0.731], ["Se", "2n", 0.2528, 0.5, 0.2719]], "relaxed_in": "r²SCAN", "starting_structure": "a calculated one from the Alexandria database"}, "ground_state": {"method": "r²SCAN", "program": "our DFT code", "energy_above_hull_meV_per_atom": 74, "magnetic_order": "ferromagnetic", "kind_of_order_is_decided_in_this_method": false}, "notes_on_the_results": {"notes": ["Part of Np 6d lies far down, among the s bands, which pull its lower mark down to −12.4 eV, and can pull its centre too, which comes out at −4.14 eV, so neither is given as a value.", "Within 1.5 eV of the Fermi level the density of states, per eV and atom and averaged over about 0.1 eV, is highest (1.39) at −1.15 eV. Within 1.5 eV of the Fermi level it is lowest (0.008) at +0.55 eV.", "The remaining notes are on the crystal's structure and ground state.", "The magnetic order is undecided, since the states that were compared may fill their orbitals differently."]}, "run_times": {"this_property": ["Our DFT code, r²SCAN single point with density of states (8 atoms, 270 k-points, 1,600-point k-mesh for the density of states, spin-polarised): 6.0 min on 16 vCPUs (Intel Xeon)."]}}